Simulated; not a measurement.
{"formula": "K2IrOs3O12", "space_group": "C2", "property": "Mössbauer parameters", "of": {"nucleus": "189Os"}, "method": {"name": "r²SCAN", "program": "dft", "known_error": "These runs use the DFT code's usual PAW data, as the ground state did."}, "notes": ["The parameters are for atoms at rest. Velocities are for the γ ray of 36.2 keV. The coupling is eQVzz, for the ground level's tabulated quadrupole moment Q of +860 mb (Stone, IAEA, INDC(NDS)-0833, 2021). A site's number counts its element's sites in the structure's order.", "The hyperfine field rests on the calculated magnetic order, leaves out its orbital and dipolar parts, which can be as large, and isn't given as a value. It has hardly been tested at this nucleus, and may be several times off.", "The isomer shift is against a source of ¹⁸⁹Ir, from the density at the nucleus by a straight line that is fitted to the measured shifts of 5 sites. So few sites, none of them in an alloy, make the known error itself unsure, and three of them are complex ions, which we calculated in salts of our own choice. We haven't compared this nucleus's calculated couplings with measured ones.", "Spin–orbit coupling is left out, which can move the gradients at and beside Ir and Os. In our tests it moved some heavy elements' by next to nothing, and Bi's in Bi₂Se₃ by over half.", "The gradients are those of the magnetic state, whose order, uneven filling of the orbitals or slight distortion can give a site a gradient or an asymmetry that the structure's symmetry forbids.", "The gradient at Os depends on how its open d shell is filled, which spin–orbit coupling, left out here, can change. In our tests on four salts of Fe with nearly degenerate d orbitals, the splittings were mostly 1.6 to 3 times too large.", "Where the asymmetry is near 1, the signs and Vzz's axis say little.", "The remaining notes are on the crystal's structure and ground state.", "Without a U, r²SCAN can turn an insulating oxide or halide with moments into a metal.", "The magnetic orders were compared without spin–orbit coupling, which is strong on Os, and can change which is lowest.", "r²SCAN can give a metal moments that are too large, or that the real one lacks, and can choose the wrong order."], "structure": {"cell": {"a": 12.228, "b": 7.186, "c": 7.1, "beta": 124.63}, "sites": [["K", "4c", 0.1241, 0, 0.3719], ["Ir", "2a", 0, 0.4519, 0], ["Os", "2b", 0, 0.4501, 0.5], ["Os", "4c", 0.2497, 0.7024, 0.0021], ["O", "4c", 0.0714, 0.4463, 0.3266], ["O", "4c", 0.1214, 0.2504, 0.6792], ["O", "4c", 0.1244, 0.6331, 0.6925], ["O", "4c", 0.1267, 0.2511, 0.0683], ["O", "4c", 0.129, 0.6459, 0.0738], ["O", "4c", 0.1854, 0.9497, 0.9348]], "relaxed_in": "r²SCAN", "starting_structure": "a calculated one from the Alexandria database"}, "values": {"sites": {"Os1": {"isomer_shift_mm_per_s": -0.72, "quadrupole_coupling_mm_per_s": -9.44, "Vzz_1e21_V_per_m2": -13.3, "asymmetry": 0.71, "Vzz_axis": "at 45° to its shortest bond (to O)", "contact_hyperfine_field_T": null}, "Os2": {"isomer_shift_mm_per_s": -0.72, "quadrupole_coupling_mm_per_s": -10.45, "Vzz_1e21_V_per_m2": -14.7, "asymmetry": 0.96, "Vzz_axis": "at 43° to its shortest bond (to O)", "contact_hyperfine_field_T": null}}, "mean_isomer_shift_mm_per_s": -0.72}, "ground_state": {"method": "r²SCAN", "program": "dft", "energy_above_hull_meV_per_atom": 39, "magnetic_order": "antiferromagnetic"}, "notes_on_the_results": {"notes": ["At Os1 the calculation gives a contact hyperfine field of size 33.8 T.", "At Os2 the calculation gives a contact hyperfine field of size 39.7 T.", "By Löwdin's projections in the DFT code, Os1's d orbitals hold 5.65 electrons, and dxy + dx²−y² − (dxz + dyz)/2 − dz² is −0.07, with z along the axis of Vzz; Os2's d orbitals hold 5.65 electrons, and dxy + dx²−y² − (dxz + dyz)/2 − dz² is −0.08, with z along the axis of Vzz. These counts move charge from anions to cations, so they compare only between sites with like neighbours, and to about 0.03 electron. A positive imbalance makes Vzz more positive, but uneven p orbitals, which aren't counted, often outweigh it.", "The remaining notes are on the crystal's structure and ground state.", "The crystal's relaxation began in space group R-3m with 18 atoms in the primitive cell, and didn't keep that symmetry.", "Against the structure on which the magnetic orders were first compared, the lowest one's relaxation shifts atoms by up to 0.34 Å."]}, "run_times": {"this_property": ["r²SCAN single point with electric field gradients (36 atoms, 200 k-points, spin-polarised): 2.1 min on 16 vCPUs (Intel Xeon).", "r²SCAN single point with electric field gradients on a coarser k-mesh as a check (36 atoms, 96 k-points, spin-polarised): 2.7 min on 16 vCPUs (Intel Xeon).", "r²SCAN single point (36 atoms, 216 k-points, spin-polarised): 12 min on 16 vCPUs (Intel Xeon).", "Together these used 4.6 vCPU-hours."]}}